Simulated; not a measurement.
{"material": "amorphous Si₀.₇Ca₀.₃O₁.₇ on GaAs", "family": "amorphous insulators on silicon, germanium and other cubic channels", "design": {"channel": "GaAs", "host": "Si", "guest": "Ca", "share": 0.3, "nitrogen": 0}, "what": "one periodic stack of amorphous Si₀.₇Ca₀.₃O₁.₇ and GaAs(001), with two interfaces", "formula": "Ca16Ga48As40O102Si37", "method": "A stack is periodic, with two abrupt interfaces on GaAs(001), and has no native oxide, interlayer, hydrogen or fixed charge. Both of the channel's faces end in Ga. The insulator has just enough extra anions to take the electrons of the faces' cut bonds. The insulator was melted and quenched between the faces by the learned potential PET-MAD, with every mass set to 25 u, under restraints that keep the channel whole, its back bonds free of anions, the anions apart and the film unpolarised. Then r²SCAN relaxed it for up to about eight steps at one k-point, with the channel's inner planes held, and lined up the two sides by the potentials at their atoms. The insulator's edges are medians over 6 cells of the glass alone, which PET-MAD quenched and r²SCAN relaxed. They are from PBE0 with 1/ε∞ of exact exchange, in one snapshot of PET-MAD's zero-point and 300 K vibrations. The channel's edges are HSE06's at r²SCAN's lattice, with the valence edge raised as spin–orbit coupling raises r²SCAN's. The code is our DFT code, but for the channel's lattice and spin–orbit shift and the glass's ε∞, which are VASP's.", "check_against_measurements": {"summary": "This method failed its check, against internal photoemission from one group on 12 channels and photoemission from seven groups on silicon. Between channels, a change in the insulator's conduction edge over the channel's valence edge was 0.68 eV off (root mean square), where 0.5 was allowed and predicting no change gives 0.70. A change of insulator was 0.69 eV off for electrons, against 0.64, and 0.87 for holes, against 0.92. Without silica, both were about twice as far off as predicting no change. Against internal photoemission, the conduction edges of insulators other than silica lay 0.5 eV too low on silicon, on average, and 0.5 eV too high on germanium. Barriers for holes were 0.7 eV too high on average, and Al₂O₃'s and HfO₂'s on silicon 0.9 to 2.3 eV too high. Nine of the alloy channels weren't compared, SiGe among them. The channel's gap, which the barrier for electrons subtracts, is unchecked, as are the density, the permittivity and the bonds.", "properties": {}}, "caveats": ["The potential feels no long-range field, and it sets where the ions near the interface end up, and so the interface's dipole. Melting eight pairs again in r²SCAN moved their mean barriers by up to 0.7 eV, and the standard errors leave that out.", "A stack has a gap if r²SCAN gives it over 0.3 eV at its one k-point. The others are averaged in, and the mean is unsound if they are the majority.", "By our own rule, a cell is partly crystallised if its cations' strongest Bragg peak is over half a perfect crystal's. Glassy ones have 0.15 to 0.4 of it, and some lie between.", "The hybrid's gaps of these glasses can miss those of real films by about 2 eV either way. Silica's is 9.9 eV against a measured 8.9 (Afanas'ev and Stesmans, 2000)."], "this_stack": {"electron_barrier_ev": 2.724, "hole_barrier_ev": 4.268, "r2scan_gap_at_one_k_point_ev": 1.622}, "mean_of_all_stacks": {"electron_barrier_ev": 2.799, "hole_barrier_ev": 4.192, "percent_with_a_gap": 100.0}, "partly_crystallised": false, "strongest_bragg_peak_of_the_cations": 0.208, "mean_atom_of_the_channel_faces": {"bonds_to_insulator_anions": 2.0, "bonds_to_insulator_cations": 0.062, "bonds_along_the_face": 0.0, "share_with_under_four_bonds": 0.0}, "largest_force_left_ev_angstrom": 0.097, "quench_ps": 13.8, "structure_from_learned_potential": {"lattice_angstrom": [[11.336, 0.0, 0.0], [0.0, 11.336, 0.0], [0.0, 0.0, 34.356]], "sites_fractional": [["Ga", 0.9274, 0.963, 0.4149], ["Ga", 0.2509, 0.262, 0.4259], ["Ga", 0.9877, 0.4963, 0.4116], ["Ga", 0.2766, 0.7858, 0.413], ["Ga", 0.4891, 0.99, 0.413], ["Ga", 0.7758, 0.2861, 0.4124], ["Ga", 0.5381, 0.5369, 0.404], ["Ga", 0.7319, 0.7507, 0.4085], ["As", 0.1344, 0.3799, 0.376], ["As", 0.3705, 0.1354, 0.378], ["As", 0.1125, 0.8779, 0.3758], ["As", 0.3772, 0.6367, 0.3697], ["As", 0.6401, 0.3846, 0.3682], ["As", 0.8662, 0.1261, 0.3724], ["As", 0.6203, 0.884, 0.3676], ["As", 0.8731, 0.6297, 0.371], ["Ga", 0.006, 0.2491, 0.3328], ["Ga", 0.2446, 0.0049, 0.3335], ["Ga", 0.0036, 0.7514, 0.3305], ["Ga", 0.2556, 0.503, 0.3313], ["Ga", 0.501, 0.2526, 0.3324], ["Ga", 0.7495, 0.0033, 0.3286], ["Ga", 0.501, 0.7537, 0.3283], ["Ga", 0.7586, 0.5064, 0.3274], ["As", 0.125, 0.125, 0.2887], ["As", 0.375, 0.375, 0.2887], ["As", 0.125, 0.625, 0.2887], ["As", 0.375, 0.875, 0.2887], ["As", 0.625, 0.125, 0.2887], ["As", 0.875, 0.375, 0.2887], ["As", 0.625, 0.625, 0.2887], ["As", 0.875, 0.875, 0.2887], ["Ga", 0.0, 0.0, 0.2475], ["Ga", 0.25, 0.25, 0.2475], ["Ga", 0.0, 0.5, 0.2475], ["Ga", 0.25, 0.75, 0.2475], ["Ga", 0.5, 0.0, 0.2475], ["Ga", 0.75, 0.25, 0.2475], ["Ga", 0.5, 0.5, 0.2475], ["Ga", 0.75, 0.75, 0.2475], ["As", 0.125, 0.375, 0.2062], ["As", 0.375, 0.125, 0.2062], ["As", 0.125, 0.875, 0.2062], ["As", 0.375, 0.625, 0.2062], ["As", 0.625, 0.375, 0.2062], ["As", 0.875, 0.125, 0.2062], ["As", 0.625, 0.875, 0.2062], ["As", 0.875, 0.625, 0.2062], ["Ga", 0.0, 0.25, 0.165], ["Ga", 0.25, 0.0, 0.165], ["Ga", 0.0, 0.75, 0.165], ["Ga", 0.25, 0.5, 0.165], ["Ga", 0.5, 0.25, 0.165], ["Ga", 0.75, 0.0, 0.165], ["Ga", 0.5, 0.75, 0.165], ["Ga", 0.75, 0.5, 0.165], ["As", 0.125, 0.125, 0.1237], ["As", 0.375, 0.375, 0.1237], ["As", 0.125, 0.625, 0.1237], ["As", 0.375, 0.875, 0.1237], ["As", 0.625, 0.125, 0.1237], ["As", 0.875, 0.375, 0.1237], ["As", 0.625, 0.625, 0.1237], ["As", 0.875, 0.875, 0.1237], ["Ga", 0.0014, 0.0038, 0.0817], ["Ga", 0.2473, 0.2493, 0.0839], ["Ga", 0.0016, 0.5005, 0.0832], ["Ga", 0.2535, 0.7473, 0.0815], ["Ga", 0.5086, 0.9914, 0.0826], ["Ga", 0.7558, 0.2454, 0.082], ["Ga", 0.5016, 0.5017, 0.0821], ["Ga", 0.7477, 0.7536, 0.0809], ["As", 0.1203, 0.3719, 0.0428], ["As", 0.3826, 0.125, 0.0481], ["As", 0.1261, 0.8753, 0.0417], ["As", 0.3886, 0.6312, 0.0392], ["As", 0.6385, 0.3793, 0.0414], ["As", 0.8853, 0.1347, 0.0381], ["As", 0.6298, 0.8781, 0.0355], ["As", 0.8844, 0.6319, 0.0424], ["Ga", 0.9848, 0.2847, 0.9931], ["Ga", 0.2623, 0.0024, 0.0073], ["Ga", 0.9779, 0.7854, 0.0], ["Ga", 0.2593, 0.4914, 0.0079], ["Ga", 0.4948, 0.2597, 0.009], ["Ga", 0.7745, 0.0016, 0.9962], ["Ga", 0.5447, 0.7175, 0.9924], ["Ga", 0.7631, 0.5094, 0.001], ["O", 0.4731, 0.4196, 0.4337], ["O", 0.8072, 0.88, 0.641], ["Si", 0.1479, 0.632, 0.4798], ["O", 0.1806, 0.0686, 0.909], ["O", 0.7203, 0.1209, 0.9632], ["Si", 0.8771, 0.4138, 0.9188], ["Si", 0.7743, 0.9101, 0.5958], ["Ca", 0.4622, 0.5261, 0.7757], ["O", 0.0013, 0.4119, 0.8924], ["O", 0.8355, 0.0711, 0.9017], ["O", 0.7005, 0.4117, 0.7499], ["Si", 0.6125, 0.3255, 0.7261], ["Si", 0.6345, 0.0508, 0.7329], ["Ca", 0.7556, 0.9179, 0.5017], ["Si", 0.1032, 0.044, 0.4722], ["O", 0.9629, 0.0466, 0.4622], ["O", 0.6405, 0.581, 0.8005], ["Si", 0.6727, 0.4586, 0.6542], ["O", 0.8318, 0.5917, 0.7538], ["O", 0.1992, 0.5373, 0.511], ["Ca", 0.8012, 0.6292, 0.5871], ["O", 0.8903, 0.091, 0.6577], ["Si", 0.1248, 0.5253, 0.7814], ["O", 0.2163, 0.9818, 0.8398], ["O", 0.5661, 0.092, 0.8253], ["O", 0.0643, 0.93, 0.7803], ["Si", 0.4525, 0.3941, 0.4788], ["Ca", 0.1911, 0.2484, 0.5863], ["O", 0.6117, 0.6607, 0.5763], ["O", 0.8854, 0.4146, 0.9685], ["Ca", 0.9519, 0.7889, 0.7573], ["O", 0.8027, 0.5299, 0.9067], ["O", 0.6511, 0.3412, 0.6803], ["O", 0.2613, 0.6858, 0.4566], ["Si", 0.9973, 0.3407, 0.725], ["O", 0.2226, 0.8807, 0.5969], ["Si", 0.0243, 0.6701, 0.6561], ["Si", 0.2248, 0.3958, 0.5167], ["Si", 0.1152, 0.4818, 0.8724], ["O", 0.3917, 0.984, 0.6679], ["O", 0.9149, 0.9305, 0.7117], ["Si", 0.3817, 0.401, 0.8678], ["O", 0.9805, 0.2183, 0.5986], ["Si", 0.8508, 0.5635, 0.7077], ["O", 0.0914, 0.6521, 0.7642], ["O", 0.9887, 0.9854, 0.8509], ["Si", 0.3758, 0.9778, 0.7163], ["Si", 0.276, 0.9971, 0.8822], ["Ca", 0.8123, 0.7123, 0.9343], ["O", 0.2586, 0.2661, 0.9353], ["Si", 0.4212, 0.5424, 0.6672], ["O", 0.4709, 0.5098, 0.5051], ["Ca", 0.9391, 0.2843, 0.8076], ["O", 0.7501, 0.9368, 0.8444], ["Si", 0.1192, 0.9185, 0.6263], ["O", 0.4401, 0.2725, 0.8548], ["O", 0.1061, 0.3205, 0.521], ["O", 0.4333, 0.6189, 0.7051], ["O", 0.9194, 0.439, 0.6985], ["O", 0.572, 0.0745, 0.4492], ["O", 0.0163, 0.985, 0.6023], ["O", 0.305, 0.1927, 0.6363], ["Ca", 0.5612, 0.0943, 0.5736], ["O", 0.0849, 0.512, 0.8274], ["O", 0.3171, 0.4382, 0.6756], ["O", 0.82, 0.8597, 0.4386], ["O", 0.1612, 0.0141, 0.6589], ["O", 0.8039, 0.0519, 0.5889], ["O", 0.0945, 0.748, 0.5043], ["O", 0.4509, 0.4944, 0.8421], ["Si", 0.7464, 0.5059, 0.7824], ["Si", 0.3832, 0.3224, 0.947], ["O", 0.1468, 0.422, 0.6175], ["Si", 0.9273, 0.0956, 0.6115], ["O", 0.2408, 0.7316, 0.9536], ["O", 0.525, 0.2744, 0.4923], ["O", 0.4226, 0.4154, 0.9136], ["Si", 0.3356, 0.8989, 0.5681], ["O", 0.2608, 0.4993, 0.7684], ["Ca", 0.654, 0.4867, 0.8601], ["O", 0.0845, 0.147, 0.8019], ["O", 0.5003, 0.0076, 0.7363], ["O", 0.109, 0.9972, 0.5185], ["O", 0.3134, 0.3775, 0.5528], ["O", 0.4798, 0.3615, 0.7364], ["O", 0.6974, 0.006, 0.6936], ["Si", 0.5697, 0.7905, 0.5642], ["O", 0.4752, 0.7515, 0.9454], ["O", 0.6756, 0.6265, 0.9756], ["O", 0.7934, 0.2974, 0.9101], ["O", 0.3348, 0.5851, 0.6286], ["O", 0.8243, 0.823, 0.5634], ["O", 0.4032, 0.0633, 0.8801], ["O", 0.3052, 0.3512, 0.476], ["Ca", 0.9538, 0.3893, 0.6313], ["O", 0.6186, 0.654, 0.4323], ["O", 0.4079, 0.8629, 0.433], ["O", 0.7317, 0.5634, 0.6817], ["O", 0.0438, 0.4167, 0.7631], ["Ca", 0.2528, 0.6909, 0.7262], ["O", 0.8068, 0.1299, 0.8265], ["O", 0.7404, 0.2337, 0.4624], ["O", 0.1428, 0.5963, 0.671], ["O", 0.029, 0.2308, 0.945], ["Si", 0.6212, 0.1701, 0.48], ["O", 0.9028, 0.3721, 0.4323], ["Si", 0.1379, 0.6393, 0.9426], ["O", 0.0704, 0.8025, 0.6484], ["O", 0.8569, 0.8717, 0.9761], ["O", 0.3075, 0.8704, 0.7332], ["Ca", 0.051, 0.0775, 0.7323], ["O", 0.8075, 0.4363, 0.8175], ["O", 0.9211, 0.2363, 0.743], ["Si", 0.1573, 0.1665, 0.9428], ["Si", 0.3493, 0.8205, 0.9428], ["Ca", 0.4452, 0.5299, 0.5708], ["Ca", 0.9518, 0.264, 0.484], ["O", 0.1754, 0.9235, 0.4587], ["Si", 0.5048, 0.1487, 0.8647], ["Si", 0.1688, 0.8698, 0.5041], ["O", 0.7018, 0.9949, 0.7707], ["O", 0.3754, 0.3857, 0.9902], ["Si", 0.2879, 0.0855, 0.664], ["O", 0.0102, 0.6999, 0.9538], ["O", 0.2944, 0.8519, 0.5244], ["Si", 0.7385, 0.165, 0.9192], ["O", 0.2372, 0.4053, 0.8685], ["O", 0.9616, 0.601, 0.622], ["O", 0.6178, 0.1634, 0.8933], ["O", 0.7544, 0.4436, 0.6167], ["O", 0.1535, 0.167, 0.457], ["O", 0.6414, 0.1908, 0.7374], ["Si", 0.8295, 0.973, 0.6781], ["O", 0.1659, 0.1096, 0.9854], ["O", 0.3114, 0.8696, 0.9], ["O", 0.1333, 0.6037, 0.8965], ["O", 0.5374, 0.5015, 0.6426], ["O", 0.6621, 0.0988, 0.5186], ["Si", 0.6941, 0.0394, 0.815], ["O", 0.4311, 0.7947, 0.5777], ["O", 0.4856, 0.2283, 0.957], ["O", 0.6289, 0.9046, 0.5895], ["O", 0.104, 0.294, 0.6992], ["Si", 0.0929, 0.0132, 0.8169], ["Ca", 0.2862, 0.3167, 0.7274], ["Si", 0.8578, 0.0279, 0.8582], ["O", 0.0475, 0.5753, 0.4535], ["Si", 0.2221, 0.5018, 0.645], ["O", 0.5875, 0.818, 0.5184], ["O", 0.2897, 0.1056, 0.7136], ["O", 0.3563, 0.9259, 0.9738], ["Ca", 0.4689, 0.7138, 0.4767], ["O", 0.9365, 0.6734, 0.6945], ["O", 0.1635, 0.5212, 0.9668], ["O", 0.3858, 0.0286, 0.5676]]}, "structure_after_r2scan": {"lattice_angstrom": [[11.336, 0.0, 0.0], [0.0, 11.336, 0.0], [0.0, 0.0, 34.356]], "sites_fractional": [["Ga", 0.9243, 0.9578, 0.4139], ["Ga", 0.2439, 0.2613, 0.424], ["Ga", 0.9804, 0.491, 0.4117], ["Ga", 0.2729, 0.7797, 0.4114], ["Ga", 0.4845, 0.9833, 0.4132], ["Ga", 0.7684, 0.2803, 0.4118], ["Ga", 0.5332, 0.5346, 0.4028], ["Ga", 0.7276, 0.7449, 0.4073], ["As", 0.1295, 0.3789, 0.3755], ["As", 0.3683, 0.1333, 0.3788], ["As", 0.1084, 0.8748, 0.3758], ["As", 0.3746, 0.635, 0.3684], ["As", 0.635, 0.3814, 0.3682], ["As", 0.8641, 0.1236, 0.3722], ["As", 0.6168, 0.8818, 0.3674], ["As", 0.8702, 0.6261, 0.3707], ["Ga", 0.0032, 0.2478, 0.3325], ["Ga", 0.2431, 0.0027, 0.3337], ["Ga", 0.0008, 0.7489, 0.3302], ["Ga", 0.2525, 0.5009, 0.3307], ["Ga", 0.4979, 0.2495, 0.3322], ["Ga", 0.7475, 0.0014, 0.3285], ["Ga", 0.4994, 0.7521, 0.3276], ["Ga", 0.7555, 0.5032, 0.3274], ["As", 0.125, 0.125, 0.2887], ["As", 0.375, 0.375, 0.2887], ["As", 0.125, 0.625, 0.2887], ["As", 0.375, 0.875, 0.2887], ["As", 0.625, 0.125, 0.2887], ["As", 0.875, 0.375, 0.2887], ["As", 0.625, 0.625, 0.2887], ["As", 0.875, 0.875, 0.2887], ["Ga", 0.0, 0.0, 0.2475], ["Ga", 0.25, 0.25, 0.2475], ["Ga", 0.0, 0.5, 0.2475], ["Ga", 0.25, 0.75, 0.2475], ["Ga", 0.5, 0.0, 0.2475], ["Ga", 0.75, 0.25, 0.2475], ["Ga", 0.5, 0.5, 0.2475], ["Ga", 0.75, 0.75, 0.2475], ["As", 0.125, 0.375, 0.2062], ["As", 0.375, 0.125, 0.2062], ["As", 0.125, 0.875, 0.2062], ["As", 0.375, 0.625, 0.2062], ["As", 0.625, 0.375, 0.2062], ["As", 0.875, 0.125, 0.2062], ["As", 0.625, 0.875, 0.2062], ["As", 0.875, 0.625, 0.2062], ["Ga", 0.0, 0.25, 0.165], ["Ga", 0.25, 0.0, 0.165], ["Ga", 0.0, 0.75, 0.165], ["Ga", 0.25, 0.5, 0.165], ["Ga", 0.5, 0.25, 0.165], ["Ga", 0.75, 0.0, 0.165], ["Ga", 0.5, 0.75, 0.165], ["Ga", 0.75, 0.5, 0.165], ["As", 0.125, 0.125, 0.1237], ["As", 0.375, 0.375, 0.1237], ["As", 0.125, 0.625, 0.1237], ["As", 0.375, 0.875, 0.1237], ["As", 0.625, 0.125, 0.1237], ["As", 0.875, 0.375, 0.1237], ["As", 0.625, 0.625, 0.1237], ["As", 0.875, 0.875, 0.1237], ["Ga", 0.0013, 0.0032, 0.0815], ["Ga", 0.2478, 0.2479, 0.0837], ["Ga", 0.0017, 0.4994, 0.0831], ["Ga", 0.2535, 0.7464, 0.0817], ["Ga", 0.5086, 0.991, 0.0824], ["Ga", 0.7561, 0.2441, 0.0819], ["Ga", 0.5007, 0.5013, 0.0821], ["Ga", 0.7473, 0.7527, 0.0807], ["As", 0.1165, 0.367, 0.0426], ["As", 0.3807, 0.1218, 0.047], ["As", 0.1236, 0.8711, 0.0417], ["As", 0.3849, 0.6281, 0.0386], ["As", 0.6352, 0.3764, 0.0416], ["As", 0.8832, 0.1314, 0.0375], ["As", 0.6264, 0.8735, 0.0351], ["As", 0.8825, 0.6289, 0.0421], ["Ga", 0.9814, 0.2806, 0.9925], ["Ga", 0.2587, 0.9975, 0.0071], ["Ga", 0.9752, 0.781, 0.9996], ["Ga", 0.2548, 0.4867, 0.0078], ["Ga", 0.4926, 0.258, 0.0086], ["Ga", 0.7711, 0.9951, 0.9966], ["Ga", 0.538, 0.7127, 0.992], ["Ga", 0.7579, 0.5059, 0.0015], ["O", 0.4531, 0.4254, 0.4321], ["O", 0.7883, 0.8605, 0.6458], ["Si", 0.1383, 0.6298, 0.4787], ["O", 0.1724, 0.061, 0.9086], ["O", 0.7146, 0.1119, 0.9627], ["Si", 0.8657, 0.4073, 0.9189], ["Si", 0.7628, 0.8721, 0.5992], ["Ca", 0.4512, 0.5087, 0.7742], ["O", 0.9887, 0.4048, 0.8917], ["O", 0.8272, 0.0656, 0.9004], ["O", 0.6585, 0.409, 0.7531], ["Si", 0.5895, 0.3082, 0.7286], ["Si", 0.6196, 0.0397, 0.7342], ["Ca", 0.7107, 0.9248, 0.4911], ["Si", 0.1024, 0.0411, 0.4704], ["O", 0.962, 0.0419, 0.4608], ["O", 0.6268, 0.5808, 0.8024], ["Si", 0.6542, 0.4356, 0.6558], ["O", 0.8124, 0.576, 0.7534], ["O", 0.1872, 0.5361, 0.5109], ["Ca", 0.7889, 0.586, 0.5822], ["O", 0.8802, 0.0711, 0.6557], ["Si", 0.1107, 0.5119, 0.7814], ["O", 0.2067, 0.9753, 0.8392], ["O", 0.5545, 0.0799, 0.8252], ["O", 0.0542, 0.918, 0.78], ["Si", 0.4367, 0.3908, 0.4767], ["Ca", 0.1665, 0.2344, 0.582], ["O", 0.6009, 0.6285, 0.5735], ["O", 0.8777, 0.409, 0.9681], ["Ca", 0.9393, 0.7764, 0.7573], ["O", 0.7913, 0.5232, 0.9066], ["O", 0.6361, 0.3206, 0.6836], ["O", 0.2522, 0.6776, 0.4545], ["Si", 0.9749, 0.3258, 0.7271], ["O", 0.2119, 0.8506, 0.5937], ["Si", 0.0037, 0.6443, 0.6548], ["Si", 0.2088, 0.3933, 0.5155], ["Si", 0.1048, 0.4722, 0.8725], ["O", 0.3814, 0.9714, 0.6653], ["O", 0.899, 0.9203, 0.7136], ["Si", 0.3695, 0.3889, 0.867], ["O", 0.9581, 0.1936, 0.595], ["Si", 0.8315, 0.5484, 0.7073], ["O", 0.0769, 0.6379, 0.7635], ["O", 0.9779, 0.9765, 0.8498], ["Si", 0.3626, 0.9639, 0.7134], ["Si", 0.2664, 0.988, 0.8819], ["Ca", 0.8068, 0.7051, 0.9357], ["O", 0.2584, 0.2546, 0.9353], ["Si", 0.4004, 0.5141, 0.6681], ["O", 0.4581, 0.5007, 0.505], ["Ca", 0.9243, 0.2759, 0.8102], ["O", 0.7393, 0.9247, 0.8447], ["Si", 0.1067, 0.8892, 0.6227], ["O", 0.4275, 0.2599, 0.8547], ["O", 0.0887, 0.3192, 0.5187], ["O", 0.4136, 0.5921, 0.7057], ["O", 0.8986, 0.422, 0.6998], ["O", 0.5736, 0.0508, 0.4533], ["O", 0.0072, 0.9629, 0.5994], ["O", 0.2728, 0.1682, 0.6318], ["Ca", 0.5637, 0.0653, 0.5782], ["O", 0.0728, 0.501, 0.8274], ["O", 0.2944, 0.4118, 0.6766], ["O", 0.8129, 0.858, 0.4367], ["O", 0.1505, 0.9776, 0.6568], ["O", 0.7896, 0.0143, 0.5889], ["O", 0.0889, 0.7486, 0.5024], ["O", 0.4365, 0.4804, 0.8399], ["Si", 0.7251, 0.4982, 0.7835], ["Si", 0.3799, 0.3178, 0.9467], ["O", 0.1239, 0.3961, 0.6188], ["Si", 0.9128, 0.0681, 0.6089], ["O", 0.2349, 0.723, 0.9534], ["O", 0.5071, 0.2667, 0.4862], ["O", 0.4142, 0.4096, 0.912], ["Si", 0.3309, 0.8703, 0.5674], ["O", 0.2453, 0.4835, 0.7682], ["Ca", 0.6372, 0.4869, 0.8616], ["O", 0.0724, 0.1367, 0.8004], ["O", 0.4846, 0.9983, 0.7344], ["O", 0.1124, 0.9968, 0.5169], ["O", 0.2923, 0.3705, 0.5525], ["O", 0.4533, 0.3355, 0.7356], ["O", 0.6859, 0.0049, 0.6944], ["Si", 0.5621, 0.7603, 0.563], ["O", 0.4685, 0.7457, 0.9447], ["O", 0.6697, 0.6221, 0.9761], ["O", 0.7834, 0.2901, 0.9101], ["O", 0.3145, 0.5584, 0.6297], ["O", 0.82, 0.7765, 0.5722], ["O", 0.3948, 0.0517, 0.8804], ["O", 0.2902, 0.3502, 0.4754], ["Ca", 0.9328, 0.3559, 0.6339], ["O", 0.6146, 0.6493, 0.4319], ["O", 0.4039, 0.8551, 0.4324], ["O", 0.7114, 0.5441, 0.682], ["O", 0.0286, 0.4029, 0.7637], ["Ca", 0.2382, 0.6746, 0.7256], ["O", 0.7946, 0.1164, 0.8249], ["O", 0.7292, 0.2248, 0.4617], ["O", 0.1225, 0.573, 0.6712], ["O", 0.0265, 0.2271, 0.9444], ["Si", 0.609, 0.1657, 0.4803], ["O", 0.8929, 0.368, 0.432], ["Si", 0.132, 0.6307, 0.9424], ["O", 0.0504, 0.7737, 0.6432], ["O", 0.8546, 0.8668, 0.9758], ["O", 0.2992, 0.8526, 0.73], ["Ca", 0.0304, 0.0676, 0.7334], ["O", 0.7876, 0.4245, 0.8174], ["O", 0.8961, 0.226, 0.7463], ["Si", 0.153, 0.1594, 0.9427], ["Si", 0.3417, 0.8132, 0.9422], ["Ca", 0.4204, 0.5234, 0.5699], ["Ca", 0.9424, 0.2518, 0.4811], ["O", 0.1753, 0.9213, 0.4569], ["Si", 0.4953, 0.1379, 0.8647], ["Si", 0.1676, 0.8673, 0.5021], ["O", 0.6844, 0.9757, 0.7711], ["O", 0.3715, 0.3822, 0.9895], ["Si", 0.2684, 0.0625, 0.6605], ["O", 0.0052, 0.6924, 0.9536], ["O", 0.2929, 0.8426, 0.5218], ["Si", 0.7295, 0.1574, 0.919], ["O", 0.2248, 0.3925, 0.8682], ["O", 0.9385, 0.5659, 0.6235], ["O", 0.6095, 0.1533, 0.8926], ["O", 0.7353, 0.4121, 0.6188], ["O", 0.1491, 0.1654, 0.4553], ["O", 0.6272, 0.1784, 0.7429], ["Si", 0.8152, 0.9607, 0.6792], ["O", 0.1595, 0.1029, 0.9853], ["O", 0.3007, 0.8594, 0.8991], ["O", 0.1262, 0.594, 0.8962], ["O", 0.5179, 0.4743, 0.6441], ["O", 0.6452, 0.1024, 0.5208], ["Si", 0.6814, 0.0251, 0.8148], ["O", 0.4195, 0.7569, 0.5743], ["O", 0.4876, 0.2293, 0.9562], ["O", 0.6182, 0.8679, 0.591], ["O", 0.0777, 0.2707, 0.7011], ["Si", 0.083, 0.0032, 0.8163], ["Ca", 0.2616, 0.2956, 0.73], ["Si", 0.8467, 0.0175, 0.8574], ["O", 0.0344, 0.5723, 0.454], ["Si", 0.2007, 0.4761, 0.6457], ["O", 0.5797, 0.7991, 0.5181], ["O", 0.2698, 0.0862, 0.7102], ["O", 0.3485, 0.9209, 0.9722], ["Ca", 0.4586, 0.6997, 0.4753], ["O", 0.9182, 0.6566, 0.6938], ["O", 0.1584, 0.5123, 0.9662], ["O", 0.3912, 0.9942, 0.5715]]}, "definitions": "The barrier for holes is the channel's valence edge less the insulator's, and that for electrons is the insulator's conduction edge less the channel's. By our own rule, the glass's valence edge passes over one filled level for every 20 anions, which in oxides usually puts it 0.2 to 0.7 eV under the highest, and with nitrogen can put it further. Its conduction edge passes over up to as many empty levels that are spread over fewer than ten atoms.", "run_times": ["r²SCAN and HSE06 on the channel's crystal in our DFT code (8 atoms): 46 s on 16 vCPUs (Intel Xeon).", "melt, quench and vibrations of the glass with PET-MAD, 6 runs (116 atoms): 2,373 to 3,043 s each on 4 vCPUs (AMD EPYC).", "r²SCAN relaxation of the glass in our DFT code, 6 runs (116 atoms): 282 to 1,093 s each on 16 vCPUs (AMD EPYC, Intel Xeon).", "levels of the glass in our DFT code, once with HSE06 and twice with dielectric-dependent PBE0, 6 runs (116 atoms): 269 to 482 s each on 16 vCPUs (AMD EPYC, Intel Xeon).", "melt and quench of the insulator on the channel with PET-MAD, 10 runs (243 atoms): 839 to 1,523 s each on 16 vCPUs (AMD EPYC, Intel Xeon).", "r²SCAN relaxation of the stack in our DFT code, 10 runs (243 atoms): 170 to 645 s each on 16 vCPUs (AMD EPYC, Intel Xeon)."]}